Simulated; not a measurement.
{"series": "Capture at the levels of Ir_Ge in germanium", "what_changes": "the charge", "about": "These values are gathered from the members' own records, and the series may have further members that aren't given here. A pair of members is compared in the methods that have both. The methods disagree on it if two put it in opposite orders, each by more than any stated margin, and it's otherwise too close to tell if one is within that margin. Signs are counted likewise. A percentage is null where the mean size is within the margin. Agreement between methods doesn't show that they're right.", "quantities": [{"quantity": "the level above the valence band, in eV", "methods_and_checks": ["DFT, in supercells of 120 to 224 sites, with the screened hybrid HSE06, r²SCAN with 1/ε∞ of exact exchange (DD-r²SCAN), the middle-range hybrid HISS and plain r²SCAN. Each has its own band edges and its own curves, along the line between the two charges' minima. A small v is a vacancy. HSE06's levels passed their lab check, missing 55 measured ones, mostly in Si, Ge and GaN, by 0.13 eV on average (10% of the gap), while HISS's and r²SCAN's failed it. HSE06's differences within a host missed by 0.14 eV, nearly their own mean size, its only three in oxides were about 0.4 eV too shallow, and no gate oxide or silicon nitride was checked."], "members": [{"member": "(+1/0)", "note": "Its own record has further notes.", "HSE06": 0.31, "DD-r²SCAN": 0.28, "HISS": 0.38}, {"member": "(0/-1)", "note": "Its own record has further notes. It's outside the gap in r²SCAN.", "HSE06": 0.49, "DD-r²SCAN": 0.51, "HISS": 0.63, "r²SCAN": 0.47}]}, {"quantity": "the mean of the two charges' relaxation energies, in eV", "methods_and_checks": ["DFT, in supercells of 120 to 224 sites, with the screened hybrid HSE06, r²SCAN with 1/ε∞ of exact exchange (DD-r²SCAN), the middle-range hybrid HISS and plain r²SCAN. Each has its own band edges and its own curves, along the line between the two charges' minima. A small v is a vacancy. These missed their lab check: 20 in HSE06, mostly in GaN, were too large by 0.17 eV on average (53% of their mean), as an offset and not a factor, though changes within a host were good to 28%."], "members": [{"member": "(+1/0)", "note": "Its own record has further notes."}, {"member": "(0/-1)", "note": "Its own record has further notes."}]}, {"quantity": "the classical barrier to capturing an electron, in eV, where the level is in the gap and the curves give one under 2.5", "methods_and_checks": ["DFT, in supercells of 120 to 224 sites, with the screened hybrid HSE06, r²SCAN with 1/ε∞ of exact exchange (DD-r²SCAN), the middle-range hybrid HISS and plain r²SCAN. Each has its own band edges and its own curves, along the line between the two charges' minima. A small v is a vacancy. These missed their lab check: half of 16 in HSE06 were 0.12 to 2.3 eV where the measured activation energy is under 0.09, so a high one doesn't show that the real capture is slow."], "members": [{"member": "(+1/0)", "note": "Its own record has further notes. HSE06's is not found, as the level stops moving. HISS's and r²SCAN's rest on an extended curve."}, {"member": "(0/-1)", "note": "Its own record has further notes. HSE06's is not found, as too few points count. DD-r²SCAN's rests on an extended curve.", "DD-r²SCAN": 0.0}]}, {"quantity": "the classical barrier to capturing a hole, in eV, where the level is in the gap and the curves give one under 2.5", "methods_and_checks": ["DFT, in supercells of 120 to 224 sites, with the screened hybrid HSE06, r²SCAN with 1/ε∞ of exact exchange (DD-r²SCAN), the middle-range hybrid HISS and plain r²SCAN. Each has its own band edges and its own curves, along the line between the two charges' minima. A small v is a vacancy. These missed their lab check: half of 16 in HSE06 were 0.12 to 2.3 eV where the measured activation energy is under 0.09, so a high one doesn't show that the real capture is slow."], "members": [{"member": "(+1/0)", "note": "Its own record has further notes. DD-r²SCAN's rests on an extended curve."}, {"member": "(0/-1)", "note": "Its own record has further notes. HSE06's, DD-r²SCAN's and HISS's rest on an extended curve."}]}]}